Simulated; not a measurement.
{"formula": "Sm3MnAlS7", "space_group": "P6_3", "property": "lattice thermal conductivity", "of": {"temperature_K": 300}, "method": {"name": "the phonons' Boltzmann equation with three-phonon, four-phonon and isotope scattering but none by spins, and wave-like tunnelling between branches, on forces from r²SCAN", "program": "Our DFT code, phono3py 4.13 and FourPhonon 1.3, with our own scripts for the force constants", "known_error": "In our test of r²SCAN near 300 K on 44 crystals that are bonded in three dimensions, it lay typically 13% above single crystals' measured values and 50% above polycrystals', and one in ten was off by a factor of 2. None of those was a metal or a magnet, or held hydrogen."}, "notes": ["The crystal is taken as perfectly ordered, and any mixing of its elements on one kind of site, as in a solid solution, would usually lower the conductivity, and greatly if their masses differ widely.", "The conductivity is a mean over directions, for the perfect lattice as it is at 0 K, whether or not that survives to this temperature.", "The force constants were fitted to the forces in 58 randomly displaced supercells, with Born charges found by perturbation theory in our DFT code with PBEsol+U, on the crystal as relaxed in that, with a U of 3.9 eV on Mn.", "The forces are those of the antiferromagnetic state that was calculated, at 0 K. Heat that the spins carry is left out, and so is their scattering of phonons. That scattering would lower the lattice's part, above all where the spins are disordered. In our test at 300 K, MnF₂, MnO and MnTe, and NiO and Fe₂O₃ with a U, came out at 0.7 to 1.4 times their measured conductivities, but Cr₂O₃ at 3.4 times.", "The strongest bonds set the cubic forces' share, which says little of a loosely held atom.", "The carriers' medians are weighted by the heat that each mode carries, and that of the free path needn't be the product of the other two. These medians follow whichever modes still carry the heat, so more scattering can raise them.", "Branches are counted from the lowest at each wavevector.", "The phonons' mesh has 225 wavevectors, and a listed mode's share of the heat is that of all its equivalent wavevectors together. The modes nearest Γ also stand for the longer waves that the mesh misses, so their shares, and those of the lowest frequencies, depend on the mesh.", "Tunnelling between branches is in the conductivity, and is left out of the shares of the heat and of the medians.", "The 4f levels of Sm, which scatter phonons and hold heat in a real crystal, are left out.", "An element's sites are numbered in the order in which the structure lists them.", "The heat capacity and the diffusivity too are the vibrations' alone.", "Wavevectors q are in the reciprocal axes of the conventional cell.", "Our tests of these vibrations against measurement had no crystal with a partly filled 4f shell in the core.", "The remaining notes are on the crystal's structure and ground state.", "Sm is calculated as trivalent, with its 4f electrons held in the core, so their moment and levels are left out. Its PAW file is pslibrary's, regenerated with an added f projector that was set by agreement with VASP.", "Sm's empty 4f level may really lie below the conduction band, and narrow the gap.", "r²SCAN can choose the wrong magnetic order, or give one to a crystal that really has none."], "caution": "The crystal's structure or ground state is in some doubt; see the notes after the results.", "values": {"conductivity_W_per_m_K": 1.9, "conductivity_by_axis_W_per_m_K": {"a": 1.6, "b": 1.6, "c": 2.4}, "isotopically_pure_conductivity_W_per_m_K": 1.9, "conductivity_in_100_nm_grains_W_per_m_K": 1.3, "conductivity_by_axis_within_one_100_nm_grain_W_per_m_K": {"a": 1.1, "b": 1.1, "c": 1.7}, "frequency_below_which_heat_is_carried_in_100_nm_grains_cm-1": {"50%": 40, "90%": 112}, "percent_of_heat_by_the_lowest_three_branches_in_100_nm_grains": 74, "lattice_thermal_diffusivity_mm2_per_s": 1.1, "isochoric_heat_capacity_MJ_per_m3_K": 1.74, "heat_carriers": {"median_free_path_nm": 50, "median_speed_km_per_s": 2.4, "median_lifetime_ps": 16, "percent_of_heat_capacity_that_carries_half_the_heat": 0.41}, "frequency_below_which_heat_is_carried_cm-1": {"50%": 36, "90%": 74}, "percent_of_heat_by_frequency_cm-1": {"0 to 40": 62, "40 to 60": 22, "60 to 80": 8, "80 to 100": 1, "100 to 120": 1, "120 to 140": 1, "over 140": 5}, "percent_of_heat_by_branch": {"1": 31, "2": 26, "3": 25, "4": 3, "5": 2, "6": 1, "7 to 72": 12}, "modes_that_carry_the_most_heat": [{"branch": 3, "at": "q = (1/5, 0, 1/9)", "equivalent_wavevectors": 12, "frequency_cm-1": 46, "speed_km_per_s": 3.9, "lifetime_ps": 14, "percent_of_heat": 8.7}, {"branch": 3, "at": "q = (1/5, 0, 0)", "equivalent_wavevectors": 6, "frequency_cm-1": 36, "speed_km_per_s": 4.0, "lifetime_ps": 20, "percent_of_heat": 8.1}, {"branch": 3, "at": "q = (0, 0, 1/9)", "equivalent_wavevectors": 2, "frequency_cm-1": 26, "speed_km_per_s": 4.3, "lifetime_ps": 54, "percent_of_heat": 6.5}, {"branch": 1, "at": "q = (1/5, 0, 1/9)", "equivalent_wavevectors": 12, "frequency_cm-1": 23, "speed_km_per_s": 2.2, "lifetime_ps": 32, "percent_of_heat": 6.5}, {"branch": 1, "at": "q = (1/5, 0, 0)", "equivalent_wavevectors": 6, "frequency_cm-1": 22, "speed_km_per_s": 2.6, "lifetime_ps": 38, "percent_of_heat": 6.4}, {"branch": 2, "at": "q = (1/5, 0, 1/9)", "equivalent_wavevectors": 12, "frequency_cm-1": 27, "speed_km_per_s": 2.6, "lifetime_ps": 22, "percent_of_heat": 6.1}, {"branch": 2, "at": "q = (1/5, 0, 0)", "equivalent_wavevectors": 6, "frequency_cm-1": 22, "speed_km_per_s": 2.8, "lifetime_ps": 28, "percent_of_heat": 5.6}, {"branch": 1, "at": "q = (1/5, 0, 2/9)", "equivalent_wavevectors": 12, "frequency_cm-1": 34, "speed_km_per_s": 2.5, "lifetime_ps": 19, "percent_of_heat": 3.7}], "heat_capacity_weighted_anharmonic_linewidth_percent_of_frequency": 2.4, "cubic_forces_at_classical_thermal_displacements_percent_of_harmonic": 18, "four_phonon_percent_of_heat_carrying_phonons_scattering": 4, "tunnelling_percent_of_conductivity": 12}, "structure": {"cell": {"a": 9.856, "c": 6.156}, "sites": [["Sm", "6c", 0.15, 0.3784, 0], ["Mn", "2a", 0, 0, 0.3104], ["Al", "2b", "1/3", "2/3", 0.4221], ["S", "2b", "1/3", "2/3", 0.784], ["S", "6c", 0.0954, 0.5745, 0.2715], ["S", "6c", 0.0991, 0.2397, 0.5751]], "relaxed_in": "r²SCAN", "starting_structure": "a calculated one from the Materials Project"}, "ground_state": {"method": "r²SCAN", "program": "our DFT code", "energy_above_hull_meV_per_atom": 0, "magnetic_order_without_4f_moments": "antiferromagnetic"}, "notes_on_the_results": {"notes": ["The conductivity would be 4% higher without four-phonon scattering, and unchanged in the relaxation-time approximation.", "Our own correction for the longest sound waves, which phono3py's mesh samples poorly, gives 18% of the conductivity.", "The grains' walls are taken to scatter every phonon. The conductivity in grains includes 0.23 W/(m K) of tunnelling, which was calculated again with the walls' scattering added to the modes' widths. The values by axis within one grain include tunnelling.", "Tunnelling isn't calculated again for the mean values without four-phonon scattering and with one isotope of each element, but is held at 0.23 W/(m K).", "By the fitted force constants, the lowest optical mode at Γ is 51 cm⁻¹, moving the atoms mostly perpendicular to c, with 87% of its kinetic energy on Sm and 13% on S; and the lowest mode of the waves that double the cell, at M, is 44 cm⁻¹, moving the atoms mostly perpendicular to c, with 78% of its kinetic energy on Sm and 19% on S (11% on S2). A mode can be low because its atoms are heavy, so these shares needn't show which atom is held most loosely.", "A separate calculation of its harmonic spectrum, by frozen waves, found no imaginary mode at its own wavevectors.", "The remaining notes are on the crystal's structure and ground state.", "Without a U, the gap in r²SCAN of a compound with moments on an open d shell can be several times too narrow."]}, "run_times": {"this_property": ["Drawing of randomly displaced supercells: 2 s on 4 vCPUs (AMD EPYC).", "Our DFT code, r²SCAN single point, 62 runs (spin-polarised): from 19 s (72 atoms, 4 k-points) to 2.6 min (120 atoms, 12 k-points) on 16 vCPUs (AMD EPYC), summing to 40 min.", "Our DFT code, PBEsol+U single point (24 atoms, 36 k-points, spin-polarised): 53 s on 4 vCPUs (AMD EPYC).", "Our DFT code, PBEsol+U single point (24 atoms, 96 k-points, spin-polarised): 32 s on 16 vCPUs (AMD EPYC).", "Our DFT code, PBEsol+U relaxation (24 atoms, 36 k-points, spin-polarised, 8 steps): 2.0 min on 16 vCPUs (AMD EPYC).", "Our DFT code, PBEsol+U single point with band energies, 3 runs (24 atoms, 96 k-points, spin-polarised): from 68 s (bands at 61 k-points) to 75 s (bands at 51 k-points) on 16 vCPUs (AMD EPYC), summing to 3.5 min.", "Our DFT code, PBEsol+U DFPT permittivity and Born charges with their ground state (24 atoms, 45 k-points, 288-point k-mesh for the field's response in a reduced basis, spin-polarised): 5.2 min on 32 vCPUs (Intel Xeon).", "phono3py and FourPhonon, phonon Boltzmann transport with three-phonon scattering and randomly sampled four-phonon processes, after a fit of force constants to given forces (24 atoms, 225 three-phonon q-points): 3.3 min on 16 vCPUs (AMD EPYC).", "Together these used 16 vCPU-hours."]}}